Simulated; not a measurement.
{"formula": "Y2AuGa3", "space_group": "P3m1", "property": "relaxed structure and formation energy", "method": {"name": "r²SCAN", "program": "our DFT code", "known_error": "On alloys and other crystals with few anions or none in our tests, it missed measured formation enthalpies by 0.05 eV per atom and volumes by 1.5% on average. Its competing phases and elements may have used one too. Put on one zero, their energies agreed within 0.13 meV per atom in nine of ten, but about one magnetic run in fifty ended in another state."}, "notes": ["A learned potential took the relaxation's first steps, and DFT finished it. No distortion of lower symmetry was looked for, except any that an order of spins or orbitals brings, so the crystal may be unstable against one.", "The values with spin–orbit coupling rest on a further run, with no atom moved. All the others leave it out. In our tests on six compounds, our DFT code and VASP differed by 0.01 eV per atom on average in the coupling's effect on the formation energy.", "The hull is built from a list of measured and predicted phases of these elements, in the same method. Most of those were relaxed by a learned potential and then loosely by DFT, which in a few left the potential's cell as it was.", "In our tests the cohesive energies of 22 transition metals missed by 0.4 eV per atom on average, and a compound carries its elements' errors in proportion.", "The states at the Fermi level are averaged over about 0.1 eV.", "A label such as Y1 counts that element's sites, in the structure's order.", "The formation energy is relative to hcp Y (ferromagnetic in r²SCAN, unlike the real metal; the moments lower that metal by about 40 meV per Y atom), fcc Au and α-Ga.", "Our list of phases has no other structure of this formula, so none was compared."], "values": {"formation_energy_eV_per_atom": -0.818, "energy_above_hull_meV_per_atom": 29, "cohesive_energy_eV_per_atom": 4.18, "band_gap_eV": 0.0, "states_at_fermi_level_per_eV_per_atom": 0.2, "unenhanced_sommerfeld_coefficient_mJ_per_K2_per_mol_of_atoms": 0.47, "density_g_per_cm3": 7.79, "volume_Å3_per_atom": 20.74, "magnetic_order": "none", "formation_energy_with_spin_orbit_eV_per_atom": -0.833, "band_gap_with_spin_orbit_eV": 0.0, "states_at_fermi_level_with_spin_orbit_per_eV_per_atom": 0.2, "dimensions_of_bonding": 3, "is_polar": true, "nearest_neighbours_Å": {"Au–Ga": 2.61, "Ga–Ga": 2.65, "Y–Au": 2.96, "Y–Ga": 2.98}, "neighbours": {"Y1": "3 Au at 2.96 Å, 9 Ga (3 at 3.01, 3 at 3.23 and 3 at 3.42 Å) and 1 Y at 3.48 Å", "Y2": "9 Ga (3 at 2.98, 3 at 2.99 and 3 at 3.39 Å), 3 Au at 3.25 Å and 1 Y at 3.48 Å", "Au": "4 Ga (3 at 2.61 and 1 at 3.07 Å) and 6 Y (3 at 2.96 and 3 at 3.25 Å)", "Ga1": "3 Ga at 2.65 Å, 6 Y (3 at 3.01 and 3 at 3.39 Å) and 1 Au at 3.07 Å", "Ga2": "3 Au at 2.61 Å, 6 Y (3 at 2.98 and 3 at 3.23 Å) and 1 Ga at 3.06 Å", "Ga3": "4 Ga (3 at 2.65 and 1 at 3.06 Å) and 6 Y (3 at 2.99 and 3 at 3.42 Å)"}, "lowest_mixture_of_other_formulas": [{"formula": "YGa2", "space_group": "P6/mmm", "share_of_atoms": 0.5, "formation_energy_eV_per_atom": -0.773, "structure_is_from": "the Materials Project"}, {"formula": "YAuGa", "space_group": "Imm2", "share_of_atoms": 0.5, "formation_energy_eV_per_atom": -0.921, "structure_is_by_analogy": true}], "energy_above_that_mixture_meV_per_atom": 29}, "structure": {"cell": {"a": 4.442, "c": 7.285}, "sites": [["Y", "1a", 0, 0, 0], ["Y", "1a", 0, 0, 0.4779], ["Au", "1b", "1/3", "2/3", 0.2042], ["Ga", "1b", "1/3", "2/3", 0.7827], ["Ga", "1c", "2/3", "1/3", 0.2685], ["Ga", "1c", "2/3", "1/3", 0.6891]], "relaxed_in": "r²SCAN", "before_relaxation": {"source": "a calculated one, made by putting other elements into a structure from the Materials Project or the Crystallography Open Database and relaxing it with the learned potential PET-OMat", "space_group": "P3m1", "cell": {"a": 4.489, "c": 7.25}, "sites": [["Y", "1a", 0, 0, 0], ["Y", "1a", 0, 0, 0.481], ["Au", "1b", "1/3", "2/3", 0.2055], ["Ga", "1b", "1/3", "2/3", 0.7849], ["Ga", "1c", "2/3", "1/3", 0.2694], ["Ga", "1c", "2/3", "1/3", 0.6954]]}}, "notes_on_the_results": {"notes": ["The relaxed crystal is itself among the listed phases, one built by analogy with a form of Y₂AgGa₃.", "No lower state came from starting with parallel spins.", "Its electrons could fill whole bands, but these overlap the next by at least 0.76 eV."]}, "run_times": {"relaxation_and_ground_state": ["The learned potential PET-MAD, first guess at the structure, which DFT may not use (6 atoms): 20 s on 4 vCPUs (Intel Xeon).", "Our DFT code, r²SCAN single point, 5 runs (6 atoms): from 9 s (288 k-points, light settings) to 19 s (288 k-points, spin-polarised, light settings) on 4 vCPUs (AMD EPYC), summing to 72 s.", "Our DFT code, r²SCAN relaxation (6 atoms, 375 k-points, 6 steps): 22 s on 4 vCPUs (AMD EPYC).", "Our DFT code, r²SCAN single point with band energies (6 atoms, 450 k-points, bands at 237 k-points): 28 s on 4 vCPUs (AMD EPYC).", "Our DFT code, r²SCAN single point with density of states (6 atoms, 196 k-points, 1,568-point k-mesh for the density of states): 19 s on 4 vCPUs (AMD EPYC).", "Our DFT code, r²SCAN+SOC single point with density of states (6 atoms, 196 k-points, 1,568-point k-mesh for the density of states): 22 s on 16 vCPUs (AMD EPYC).", "Together these used 17 vCPU-minutes."]}}